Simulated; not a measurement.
{"formula": "Na2RaU2O7", "space_group": "I4/mmm", "property": "magnetic ground state among collinear orders", "method": {"name": "r²SCAN+U (U = 1 eV on uranium)", "program": "dft", "known_error": "On oxides and halides of Ce and uranium we have tested it on only two measured magnets, which are too few to give its error."}, "notes": ["The moments are spins alone, and a site's is that within a sphere whose radius is about 0.4 of its atom's shortest bond.", "A label such as O2 counts that element's sites, in the structure's order.", "The values with spin–orbit coupling rest on a further run, with no atom moved and the spins started along c. All the others leave it out. A small change in an actinide's spin doesn't show that the coupling matters little.", "Nearly all the compounds of Ra from which the hull is built are copies of like elements' compounds, so a missing competing phase is likelier than usual.", "The moments on uranium are the spins alone, without the orbital moment, which opposes the spin and is usually as large or larger. The real moments on uranium, and their order, may be quite different, or they may vanish.", "In our tests on UO₂, CeO₂ and CeF₃, the gap in r²SCAN+U was about 1 to 3 eV too narrow (against the measured gaps in Chen and Kaltsoyannis, J. Phys. Chem. C 126, 11426, 2022; Lukens et al., Chemical Science, 2023; and Itoh et al., Journal of Luminescence, 2009).", "With spin–orbit coupling a gap in r²SCAN+U is usually too narrow, so it needn't be nearer the real one than the gap without."], "caution": "Some of these results are doubtful; see the notes after them.", "structure": {"cell": {"a": 4.394, "c": 19.942}, "sites": [["Na", "4d", 0, 0.5, 0.25], ["Ra", "2a", 0, 0, 0], ["U", "4e", 0, 0, 0.389], ["O", "2b", 0, 0, 0.5], ["O", "4e", 0, 0, 0.2886], ["O", "8g", 0, 0.5, 0.1023]], "relaxed_in": "r²SCAN+U (U = 1 eV on uranium)", "starting_structure": "a guess, made by putting other elements into another crystal's structure, with its cell estimated from like compounds, by learned potentials and a fit to DFT's volumes"}, "values": {"magnetic_order": "antiferromagnetic", "kind_of_order_is_decided_in_this_method": true, "net_moment_μB_per_formula_unit": 0.0, "site_moments_μB": {"U": [0.87, -0.87], "O2": [0.04, -0.04]}, "with_spin_orbit": {"sizes_of_spin_moments_μB": {"U": 0.81}}, "without_it_on_the_same_k_points": {"sizes_of_spin_moments_μB": {"U": 0.87}}, "list_of_orders": [{"order": "the ground state's order (spins opposed in all of the U–U pairs at 4.39 Å, all at 4.43 Å and half at 6.36 Å)", "energy_meV_per_magnetic_atom": -9.6}, {"order": "spins opposed in half of the U–U pairs at 4.39 Å, all at 4.43 Å and half at 6.36 Å", "energy_meV_per_magnetic_atom": -6.5}, {"order": "spins opposed in all of the U–U pairs at 4.39 Å, none at 4.43 Å and half at 6.36 Å", "energy_meV_per_magnetic_atom": -6.1}, {"order": "spins opposed in none of the U–U pairs at 4.39 Å, all at 4.43 Å and none at 6.36 Å", "energy_meV_per_magnetic_atom": -3.6}, {"order": "parallel spins", "energy_meV_per_magnetic_atom": 0}]}, "ground_state": {"method": "r²SCAN+U", "program": "dft", "energy_above_hull_meV_per_atom": 3}, "notes_on_the_results": {"notes": ["By their coarse meshes of k-points, the list's energies can be several meV off.", "Spins are opposed in all of the U–U pairs at 4.39 Å and in all at 4.43 Å. The pairs that O bridges at over 140° are U–O–U at 4.39 Å (171°) and 4.43 Å (180°), all opposed.", "This is the lowest state found from nine collinear starts. The list's distances and energies, per U, are from rougher runs with fewer k-points, on the structure relaxed from parallel spins. With the full k-points, and relaxed only where that promised a gain, this state lies 9.6 meV per U below parallel spins. Relaxing this order promised next to no gain, so its structure is the one to which the parallel start relaxed. The list leaves out further states, from −3.4 up.", "The electrons with a U may settle in several states, and this is the lowest that a search found in this cell."]}}